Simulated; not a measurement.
{"formula": "CsUCl4", "space_group": "C2/c", "property": "effective masses", "method": {"name": "r²SCAN+U without spin–orbit coupling or phonons, as the bare bands' conductivity masses, averaged over each edge's carriers at 300 K", "program": "The DFT code and BoltzTraP2 26.3.1", "known_error": "We have no test on magnets or on f bands, whose masses depend strongly on the functional and the U."}, "notes": ["A carrier's mass is the harmonic mean over directions.", "The distance to the next band is the least at one k-point, among the states within 0.1 eV of the edge.", "A density-of-states mass is that of one band with both spins which would hold as many carriers.", "The moments are held in their order, which a real crystal may have lost at 300 K. Another order, even of nearly the same energy, can halve or double a heavy mass.", "Values are capped at 50 mₑ. A heavier mass is only rough, and the interpolation's noise can make it far too light.", "These masses can depend strongly on the U, and with the same U two codes differed by a quarter in one of our tests. Real carriers in such a crystal may hop as small polarons, which are left out.", "In reality an actinide's 5f bands are much changed by spin–orbit coupling and by correlation, which are left out, so the figures for any edge that is made of them are only a rough guide.", "Coordinates of k are in the reciprocal axes of the conventional cell.", "The remaining notes are on the crystal's structure and ground state.", "The ground state's moments on uranium are the spins alone, without the orbital moments that spin–orbit coupling brings. The real moments on uranium, and their order, may be quite different, or they may vanish.", "The ground state's two gaps alone don't show whether spin–orbit coupling has inverted the bands.", "In our tests on UO₂, CeO₂ and CeF₃, the gap in r²SCAN+U was about 1 to 3 eV too narrow (against the measured gaps in Chen and Kaltsoyannis, J. Phys. Chem. C 126, 11426, 2022; Lukens et al., Chemical Science, 2023; and Itoh et al., Journal of Luminescence, 2009).", "r²SCAN+U can choose the wrong magnetic order, or give one to a crystal that really has none."], "caution": "Some of these results are doubtful; see the notes after them.", "values": {"electron_mass_mₑ": 0.35, "electron_masses_by_direction_mₑ": {"along c": 0.12, "along b": "over 50", "normal to the bc plane": "over 50"}, "electron_density_of_states_mass_mₑ": 2.8, "effective_density_of_conduction_states_at_300_K_per_cm3": 1.2e+20, "conduction_bottom_at": "zone-boundary point k = (0.5, 0.5, 0)", "distance_to_the_next_conduction_band_of_its_spin_eV": 1.29, "distance_to_the_conduction_bottom_of_the_other_spin_eV": 1.08, "hole_mass_mₑ": 0.5, "hole_masses_by_direction_mₑ": {"along c": 0.17, "normal to the bc plane": 14, "along b": 26}, "hole_density_of_states_mass_mₑ": 2.0, "effective_density_of_valence_states_at_300_K_per_cm3": 6.9e+19, "valence_top_at": "near k = (0.61, 0, 0)", "distance_to_the_next_valence_band_of_its_spin_eV": 0.09, "distance_to_the_valence_top_of_the_other_spin_eV": 2.26}, "structure": {"cell": {"a": 8.591, "b": 14.735, "c": 6.868, "beta": 103.05}, "sites": [["Cs", "4e", 0, 0.1466, 0.25], ["U", "4e", 0, 0.499, 0.25], ["Cl", "8f", 0.0829, 0.3509, 0.5252], ["Cl", "8f", 0.2358, 0.0483, 0.9271]], "relaxed_in": "r²SCAN+U (U = 1 eV on uranium)", "starting_structure": "a calculated one from the Alexandria database"}, "ground_state": {"method": "r²SCAN+U", "program": "dft", "energy_above_hull_meV_per_atom": 65, "magnetic_order": "ferromagnetic", "kind_of_order_is_decided_in_this_method": false}, "notes_on_the_results": {"notes": ["The conduction band comes within 0.02 eV of its bottom at a point near k = (0.61, 0, 0) too.", "Electrons, whose edge lies at the zone-boundary point k = (0.5, 0.5, 0): 0.12 mₑ along c, 670 along b and 1200 normal to the bc plane, with a harmonic mean of 0.35. Their band comes within 0.02 eV of that edge at a point near k = (0.61, 0, 0), where the gap counts as direct. Their density-of-states mass, that of one band with both spins which would hold as many carriers as all their valleys do, is 2.83 mₑ. At the edge's own wavevector, the next band of its spin lies 1.39 eV higher. Among the states within 0.1 eV of the edge, that vertical distance falls to about 1.29 eV. The other spin's edge lies about 1.08 eV higher.", "The gap of these bands, 0.37 eV, is well under HSE06's, 0.87, so a light band's mass is probably too light.", "The remaining notes are on the crystal's structure and ground state.", "The magnetic order is undecided, since the lowest states are too close to rank with confidence."]}, "run_times": {"this_property": ["r²SCAN+U single point with band energies, 7 runs (12 atoms, 160 k-points, spin-polarised): from 43 s (bands at 46 k-points) to 3.0 min (bands at 270 k-points) on 16 vCPUs, summing to 15 min.", "BoltzTraP2, band interpolation and Boltzmann transport (12 atoms, 6 bands, 742 irreducible k-points): 29 s on 4 vCPUs (AMD EPYC).", "Together these used 3.9 vCPU-hours."]}}